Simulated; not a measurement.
{"defect": "a dangling bond on Si, backed by three Si", "passivant": "B in place of the Si", "place": "0.6 Å into the Si from interface 2, the lower (001) face of Si under HfSiO₄", "stack": "HfSiO₄ on Si(001)", "series": ["one dangling bond's passivants (at H126, a dangling bond on Si, backed by three Si) in a stack of HfSiO₄ on Si(001), by the passivant", "B in place of the Si on the dangling bonds in a stack of HfSiO₄ on Si(001)"], "model": "The clean cell has 234 atoms and is 10.9 × 10.9 Å in the plane. It repeats 17 Å of Si and 16 Å of amorphous HfSiO₄, with no vacuum. The cell is a periodic stack of 17 Å of Si(001), at its own r²SCAN lattice in the plane, and 16 Å of amorphous HfSiO₄, of about 5.5 g/cm³. The channel's two faces have 24 Si–O and 4 Si–H bonds, and 2 Si–Si between their own atoms. The film has just enough oxygen to close every shell. The learned potentials NEP89 and PET-MAD melted the film and cooled it over about 160 ps, with restraints that kept the faces' chosen bonds, the layers and a small dipole, and kept it from crystallising. It was chosen from several such quenches for a clean gap and a weak field in the channel, in r²SCAN. r²SCAN made and undid 24 defects in it, to let it settle, and relaxed its atoms and its period. A real interface has many local structures, and this is only one model.", "method": "Plane-wave PAW DFT in our DFT code, with waves that fade out about a cutoff of 510 eV and end at 561, the one k-point (¼, ¼, ¼) and 0.01 eV of Gaussian smearing. The meta-GGA r²SCAN and the screened hybrid HSE06 each relaxed all the atoms, at a fixed lattice. The learned potential PET-MAD, which knows no charge, relaxed 11 starts of the bare defect and 16 with the passivant, and proposed their forms. Rough neutral single points, and then the relaxed states' orbitals, suggested which charges could be stable with the Fermi level between about -1.6 and 2.6 eV on HSE06's scale below. No charge past ±4 was tried, nor past ±2 in a cell that differs from the clean one only by an O atom or an added H. r²SCAN relaxed the likeliest forms, and any that were built by rule, with the charge +1, 0 or −1 when bare and +2, +1, 0, −1 or −2 with the passivant. HSE06 relaxed the lowest of them, and further starts. Each charge's lowest state was then solved again with a free spin and a search for lower electronic states. A charge counts only if it stays at the defect, and its periodic images are removed by this study's own solution of Komsa and Pasquarello's model for layered dielectrics. The single points are only of the charges that HSE06 holds. So small a cell can't show a shallow level. A layer's band edges are calculated apart, in the same functional on a k-mesh, and lined up by the potential at its inner atoms. They are the bulk material's, and lack a thin layer's confinement, though a monolayer's are those of the lone sheet. A crystal's have r²SCAN's shift from spin–orbit coupling, which nothing else has, and a glass's lie in the tails of its bands. No energy has vibrations or temperature.", "known_errors": "Against 10 measured activation energies of H₂'s reaction with dangling bonds and of the H's loss, with zero-point terms, HSE06 was 0.35 eV off on average (16% of their size). That missed our marks, but beat predicting no change between like cases. The others' mean misses were: HISS 0.36 eV (17%), r²SCAN 0.39 eV (18%). At the Si and Ge of a channel, its barriers counted from H₂ in the gas were on average 0.33 eV too low (21%), and its energies to free an H atom 0.48 eV too high (18%). Some of the measured barriers count from H₂ dissolved in the oxide, which could move that first error by 0.1 eV (6%) either way. Those are all in Si, SiGe, SiC or SiO₂, and no other material's, passivant's or step's energy was checked. r²SCAN's anharmonic X–H stretches were on average 2.6% from 12 measured ones, some of them on free surfaces. That failed our check, as it did no better between like cases than predicting no change. Against 10 measured levels of dangling bonds at Si and SiC under SiO₂, HSE06 was 0.58 eV off on average (28% of the gap). That failed our check, as it did no better between like cases than predicting no change. On Si its +1/0 levels were on average 0.31 eV too low (28%), and its 0/−1 levels 0.13 eV too high (12%). On SiC those of a C adatom over a second-layer C, which may not be the measured centre, were 2.01 eV too high (62%). Against 46 measured levels of main-group defects in bulk crystals, placed in the middle of such stacks' channels, HSE06 gave a value for 43, and was 0.13 eV off on average (7% of the gap). That missed our marks, but beat predicting no change between like cases. Against 24 measured levels of transition metals placed likewise, HSE06 was 0.18 eV off on average (13% of the gap). That passed our check. Against 9 measured levels in insulators, which are less surely assigned, HSE06 gave a value for 7, and was 0.54 eV off on average (8% of the insulator's calculated gap), mostly too low. That missed our marks, but beat predicting no change between like cases. Against 36 measured valence offsets at insulators, HSE06 was 0.73 eV off on average (36% of their size), mostly too low. That missed our marks, but beat predicting no change between like cases. HSE06's isotropic hyperfine couplings were a median of 22% from 9 measured ones. That missed our marks, but beat predicting no change between like cases. A 4×4 k-mesh moved r²SCAN's formation energies of seven defects by up to 0.03 eV (about 1%) in a stack on Si that is 12 Å wide, and a Si vacancy's by 0.18 eV (about 5%) in one of 11 Å. The search for forms had one round unless the method says two, and it can miss a lower one, above all in a glass. After one round, a harder search put some charge over 0.1 eV lower in r²SCAN in 18 of 70 random defects, by 0.55 eV on average (19% of those formation energies) and up to 1.3. After two, a third round did so in 8 of 50 others, by 0.47 eV on average (23% of those formation energies) and up to 1.0. A state with fewer than two unpaired electrons had our DFT code's light search for lower electronic states, and its standard one lowered none of 180 such states. In 139 defects, VASP's r²SCAN levels on the same structures differed by 0.02 eV on average (0.8% of the first layer's HSE06 gap). In 73 cases drawn at random, a wider search from another seed found a passivated form over 0.1 eV lower in r²SCAN for 21, by up to 3.44 eV (74% of its binding energy). In 69 cases, VASP's r²SCAN binding energy on the same structures differed by 0.03 eV on average (0.5%).", "conventions": "Edges, levels and orbitals count from each functional's own valence edge of Si, where that layer comes nearest to the bare defect. A built-in field makes that edge vary with depth, which moves any energy that changes the charge. A binding energy is what it takes to remove the passivant, and a reaction energy is negative where passivation gives energy off. A solid element has its r²SCAN structure, a dense k-mesh, and no spin unless it's Cr, Mn, Fe, Co or Ni. An energy at an edge or at mid-gap has the Fermi level there in Si, and each defect in its lowest held charge. Atoms keep their numbers in the clean stack, added ones follow those, and z runs across the layers. Each near atom is at its periodic image nearest the defect, so a bond may cross the cell's edge. An IAO charge is an atom's charge in our DFT code's intrinsic atomic orbitals.", "band_edges_eV": {"HSE06": {"Si": {"valence": 0.0, "conduction": 1.13}, "amorphous HfSiO₄": {"valence": -3.33, "conduction": 2.57}}, "HISS": {"Si": {"valence": 0.0, "conduction": 1.41}, "amorphous HfSiO₄": {"valence": -3.78, "conduction": 2.96}}, "TASK": {"Si": {"valence": 0.0, "conduction": 1.0}, "amorphous HfSiO₄": {"valence": -3.08, "conduction": 2.63}}, "r²SCAN": {"Si": {"valence": 0.0, "conduction": 0.76}, "amorphous HfSiO₄": {"valence": -2.79, "conduction": 1.96}}, "G₀W₀ from HSE06, in the bulk crystal, on HSE06's scale, with no like correction to the defect's levels": {"known_error": "G₀W₀'s edges aren't shown to be better than the hybrids'. It has no vertex terms or vibrations, its gap of Si is 1.41 eV, or 26% over the 1.12 measured at room temperature, and a start from r²SCAN made seven crystals' gaps 6 to 15% narrower.", "Si": {"valence": -0.55, "conduction": 0.86}}}, "reaction_energy_at_mid-gap_eV": {"exchanging atoms with α-rhombohedral B and Si": {"HSE06": 0.45, "HISS": 0.53, "r²SCAN": 0.44}}, "effect on the gap of Si": {"bare, it has a deep level in the gap; with the passivant, it has a deep level in the gap": ["HSE06", "HISS", "TASK", "r²SCAN"]}, "lowest_held_charges_as_the_Fermi_level_rises_through_that_gap": {"bare": {"HSE06": ["+1", "0", "−1"], "HISS": ["+1", "0", "−1"], "TASK": ["0", "−1"], "r²SCAN": ["0", "−1"]}, "passivated": {"HSE06": ["0", "−1"], "HISS": ["0", "−1"], "TASK": ["0", "−1"], "r²SCAN": ["0", "−1"]}}, "charge_transition_levels_eV": {"bare": {"+1/0": {"HSE06": 0.09, "HISS": 0.2, "TASK": -0.28, "r²SCAN": -0.18}, "0/−1": {"HSE06": 0.85, "HISS": 1.21, "TASK": 0.57, "r²SCAN": 0.6}}, "passivated": {"0/−1": {"HSE06": 1.04, "HISS": 1.31, "TASK": 0.85, "r²SCAN": 0.72}}}, "agreement_of_the_functionals": {"all_give_the_reaction_with_the_elements_one_sign": true}, "bare_at_mid-gap_in_HSE06": [{"charge": "0", "net_spin_moment_mu_B": 1, "atoms": [{"atom": "Si8", "bonds_angstrom": {"Si15": 2.327, "Si16": 2.334, "Si5": 2.396}, "bond_angles_degrees": [105.0, 111.9, 112.3], "iao_charge": -0.04, "iao_charge_in_the_clean_stack": 0.07}], "largest_move_of_a_host_atom_angstrom": {"within 5 Å": 0.07, "beyond": 0.01}, "hirshfeld_spins": {"Si8": 0.58}, "hyperfine_couplings_MHz": [{"atom": "Si8", "isotope": "Si-29", "isotropic": -302.1, "principal_values": [-438.1, -234.6, -233.5]}, {"atom": "Si22", "isotope": "Si-29", "isotropic": -40.5, "principal_values": [-47.0, -38.2, -36.5]}, {"atom": "Si23", "isotope": "Si-29", "isotropic": -37.9, "principal_values": [-44.1, -35.5, -34.1]}, {"atom": "Si5", "isotope": "Si-29", "isotropic": -9.9, "principal_values": [-17.4, -7.0, -5.4]}], "localised_orbitals": [{"eV": -0.24, "spin": "up", "filling": 1.0, "share_on_the_near_atoms": 0.69, "largest_shares": {"Si8": 0.35, "Si16": 0.06}}, {"eV": 1.22, "spin": "down", "filling": 0.0, "share_on_the_near_atoms": 0.66, "largest_shares": {"Si8": 0.35}}], "included_correction_for_periodic_images_eV": 0.0}], "passivated_in_HSE06": [{"charge": "0", "net_spin_moment_mu_B": 0, "atoms": [{"atom": "B235", "bonds_angstrom": {"Si15": 2.019, "Si16": 2.026, "Si5": 2.108}, "bond_angles_degrees": [113.2, 120.6, 121.5], "iao_charge": -0.45}], "new_bonds_angstrom": {"Si5–B235": 2.11, "Si15–B235": 2.02, "Si16–B235": 2.03}, "largest_move_of_a_host_atom_angstrom": {"within 5 Å": 0.21, "beyond": 0.11}, "localised_orbitals": [{"eV": 1.18, "spin": "both", "filling": 0.0, "share_on_the_near_atoms": 0.64, "largest_shares": {"B235": 0.32}}], "included_correction_for_periodic_images_eV": 0.0, "near_atoms_angstrom": {"B235": [0.0, 0.0, 0.0], "Si15": [-0.72, -1.79, 0.59], "Si16": [1.79, 0.68, 0.64], "Si5": [-1.51, 1.34, -0.61], "Si22": [0.59, 2.11, 2.12], "Si23": [-2.12, -0.63, 2.14], "O123": [-1.94, 1.27, -2.17], "Si13": [-0.76, 3.33, 0.61], "Si12": [-3.4, 0.74, 0.71], "Si31": [-0.75, 0.74, 3.48], "Si24": [0.64, -3.27, 1.9], "Si7": [-2.38, -2.97, -0.73], "Si19": [3.26, -0.62, 2.02], "Si1": [3.05, 2.39, -0.48], "O118": [2.0, 3.52, -1.01], "O116": [-3.65, -1.98, -1.08], "O188": [-0.97, -0.33, -4.21]}}, {"charge": "−1", "net_spin_moment_mu_B": 1, "atoms": [{"atom": "B235", "bonds_angstrom": {"Si15": 2.001, "Si16": 2.013, "Si5": 2.036}, "bond_angles_degrees": [112.1, 119.5, 120.4], "iao_charge": -0.74}], "new_bonds_angstrom": {"Si5–B235": 2.04, "Si15–B235": 2.0, "Si16–B235": 2.01}, "largest_move_of_a_host_atom_angstrom": {"within 5 Å": 0.25, "beyond": 0.09}, "hirshfeld_spins": {"B235": 0.41, "Si5": 0.08}, "hyperfine_couplings_MHz": [{"atom": "B235", "isotope": "B-11", "isotropic": 56.7, "principal_values": [29.7, 29.9, 110.6]}, {"atom": "Si22", "isotope": "Si-29", "isotropic": -75.0, "principal_values": [-79.9, -74.6, -70.4]}, {"atom": "Si23", "isotope": "Si-29", "isotropic": -63.1, "principal_values": [-67.7, -62.7, -59.0]}, {"atom": "Si5", "isotope": "Si-29", "isotropic": 36.8, "principal_values": [29.8, 39.1, 41.6]}], "localised_orbitals": [{"eV": 0.93, "spin": "up", "filling": 1.0, "share_on_the_near_atoms": 0.73, "largest_shares": {"B235": 0.39}}], "included_correction_for_periodic_images_eV": 0.03}], "charges_tried_and_not_held_with_the_passivant": {"HSE06": {"−2": "an electron lay in the stack's own empty states, wholly or in part"}, "r²SCAN": {"+2": "a hole lay in the stack's own filled states, wholly or in part", "+1": "a hole lay in the stack's own filled states, wholly or in part", "−2": "an electron lay in the stack's own empty states, wholly or in part"}}, "run_times": ["r²SCAN relaxation in our DFT code, 10 runs (233 to 234 atoms): 97 to 539 s each on 16 vCPUs (AMD EPYC, Intel Xeon).", "search of the defect's forms with the learned potential PET-MAD, 2 runs (233 atoms): 211 to 281 s each on 16 vCPUs (AMD EPYC, Intel Xeon).", "r²SCAN single point with a search for lower states in our DFT code, 4 runs (233 to 234 atoms): 191 to 546 s each on 16 vCPUs (AMD EPYC, Intel Xeon).", "r²SCAN rough single points on the proposed forms in our DFT code, 3 runs (233 atoms): 74 to 170 s each on 16 vCPUs (AMD EPYC, AMD EPYC 9755, Intel Xeon 6975P-C).", "HSE06 relaxation in our DFT code (234 atoms): 419 s on 16 vCPUs (AMD EPYC).", "HSE06 single point with a search for lower states in our DFT code, 4 runs (233 to 234 atoms): 46 to 58 s each on one H200.", "HSE06 relaxation in our DFT code, 3 runs (233 atoms): 17 to 27 s each on one H200.", "HISS single point with a search for lower states in our DFT code, 3 runs (233 atoms): 854 to 1,445 s each on 32 vCPUs (AMD EPYC, Intel Xeon).", "HISS single point with a search for lower states in our DFT code, 3 runs (233 to 234 atoms): 61 to 94 s each on one H100.", "TASK single point with a search for lower states in our DFT code, 4 runs (233 to 234 atoms): 209 to 420 s each on 16 vCPUs (AMD EPYC, Intel Xeon).", "r²SCAN relaxation in our DFT code, 14 runs (233 atoms): 12 to 22 s each on one H100.", "r²SCAN single point with a search for lower states in our DFT code, 2 runs (233 atoms): 15 to 23 s each on one H100.", "HSE06 relaxation in our DFT code, 3 runs (233 atoms): 16 to 54 s each on one H100.", "HSE06 single point with a search for lower states in our DFT code, 3 runs (233 atoms): 46 to 64 s each on one H100.", "TASK single point with a search for lower states in our DFT code, 2 runs (233 atoms): 15 s each on one H100."]}